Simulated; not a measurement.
{"formula": "BaSrAg2In2", "space_group": "P-3m1", "property": "relaxed structure and formation energy", "method": {"name": "r²SCAN", "program": "dft", "known_error": "On alloys and other crystals with few anions or none in our tests, it missed measured formation enthalpies by 0.05 eV per atom and volumes by 1.5% on average. Its competing phases and elements may have used any of our builds. Put on one zero, their energies agreed within 0.13 meV per atom in nine of ten, but about one magnetic run in fifty ended in another state."}, "notes": ["A learned potential took the relaxation's first steps, and DFT finished it. No distortion of lower symmetry was looked for, except any that an order of spins or orbitals brings, so the crystal may be unstable against one.", "The hull is built from a list of measured and predicted phases of these elements, in the same method. Most of those were relaxed by a learned potential and then loosely by DFT, which in a few left the potential's cell as it was.", "In our tests the cohesive energies of 22 transition metals missed by 0.4 eV per atom on average, and a compound carries its elements' errors in proportion.", "The states at the Fermi level are averaged over about 0.1 eV.", "The formation energy is relative to bcc Ba, fcc Sr (ferromagnetic in r²SCAN, unlike the real metal; the moments lower that metal by about 8 meV per Sr atom), fcc Ag and tetragonal In.", "Our list of phases has no other structure of this formula, so none was compared."], "caution": "Some of these results are doubtful; see the notes after them.", "structure": {"cell": {"a": 4.913, "c": 8.786}, "sites": [["Ba", "1a", 0, 0, 0], ["Sr", "1b", 0, 0, 0.5], ["Ag", "2d", "1/3", "2/3", 0.2789], ["In", "2d", "1/3", "2/3", 0.7269]], "relaxed_in": "r²SCAN", "before_relaxation": {"source": "a calculated one from the Alexandria database", "space_group": "P-3m1", "cell": {"a": 5.011, "c": 8.491}, "sites": [["Ba", "1a", 0, 0, 0], ["Sr", "1b", 0, 0, 0.5], ["Ag", "2d", "1/3", "2/3", 0.2803], ["In", "2d", "1/3", "2/3", 0.7239]]}}, "values": {"formation_energy_eV_per_atom": -0.393, "energy_above_hull_meV_per_atom": 79, "cohesive_energy_eV_per_atom": 2.79, "band_gap_eV": 0.0, "states_at_fermi_level_per_eV_per_atom": 0.66, "unenhanced_sommerfeld_coefficient_mJ_per_K2_per_mol_of_atoms": 1.56, "density_g_per_cm3": 6.06, "volume_Å3_per_atom": 30.61, "magnetic_order": "antiferromagnetic", "kind_of_order_is_decided_in_this_method": true, "net_moment_μB_per_formula_unit": 0.0, "dimensions_of_bonding": 3, "is_polar": false, "nearest_neighbours_Å": {"Ag–In": 2.84, "Sr–Ag": 3.44, "Ba–In": 3.71}, "neighbours": {"Ba": "6 In at 3.71 Å and 6 Ag at 3.75 Å", "Sr": "6 Ag at 3.44 Å and 6 In at 3.47 Å", "Ag": "3 In at 2.84 Å, 3 Sr at 3.44 Å and 3 Ba at 3.75 Å", "In": "3 Ag at 2.84 Å, 3 Sr at 3.47 Å and 3 Ba at 3.71 Å"}, "lowest_mixture_of_other_formulas": [{"formula": "SrAg2", "space_group": "Imma", "share_of_atoms": 0.5, "formation_energy_eV_per_atom": -0.287, "structure_is_from": "the Materials Project"}, {"formula": "BaIn2", "space_group": "Imma", "share_of_atoms": 0.5, "formation_energy_eV_per_atom": -0.655, "structure_is_from": "the Materials Project"}], "energy_above_that_mixture_meV_per_atom": 79}, "notes_on_the_results": {"notes": ["Only some starts reach its moments, and DFT often gives such a metal moments that the real one lacks, so this one's may not be real."]}, "run_times": {"relaxation_and_ground_state": ["The learned potential PET-MAD, first guess at the structure, which DFT may not use (6 atoms): 13 s on 4 vCPUs (AMD EPYC).", "r²SCAN single point, 10 runs: from 8 s (6 atoms, 75 k-points, spin-polarised) to 35 s (12 atoms, 98 k-points, spin-polarised, light settings) on 4 vCPUs (AMD EPYC), summing to 2.5 min.", "r²SCAN single point, 3 runs (12 atoms, spin-polarised): from 14 s (288 k-points) to 22 s (96 k-points, light settings) on 16 vCPUs (AMD EPYC), summing to 56 s.", "r²SCAN relaxation, 3 runs (spin-polarised, 7 steps): from 15 s (6 atoms, 288 k-points) to 22 s (12 atoms, 144 k-points) on 16 vCPUs (AMD EPYC), summing to 55 s.", "r²SCAN single point with band energies (12 atoms, 288 k-points, bands at 95 k-points, spin-polarised): 29 s on 16 vCPUs (AMD EPYC).", "Together these used 48 vCPU-minutes."]}}